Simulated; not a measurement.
{"formula": "YScSn", "space_group": "P4/nmm", "property": "relaxed structure and formation energy", "method": {"name": "r²SCAN", "program": "dft", "known_error": "On alloys and other crystals with few anions or none in our tests, it missed measured formation enthalpies by 0.05 eV per atom and volumes by 1.5% on average. Its competing phases and elements may have used any of our builds. Put on one zero, their energies agreed within 0.13 meV per atom in nine of ten, but about one magnetic run in fifty ended in another state."}, "notes": ["A learned potential took the relaxation's first steps, and DFT finished it. No distortion of lower symmetry was looked for, except any that an order of spins or orbitals brings, so the crystal may be unstable against one.", "The values with spin–orbit coupling rest on a further run, with no atom moved. All the others leave it out.", "The hull is built from a list of measured and predicted phases of these elements, in the same method. Most of those were relaxed by a learned potential and then loosely by DFT, which in a few left the potential's cell as it was.", "In our tests the cohesive energies of 22 transition metals missed by 0.4 eV per atom on average, and a compound carries its elements' errors in proportion.", "The states at the Fermi level are averaged over about 0.1 eV.", "r²SCAN puts grey tin, the reference for Sn, about 0.1 eV per atom too far below white tin, the metal (against the real difference in Mehl et al., arXiv:2010.07168). So a metal's formation energy can be about 0.1 eV too high for each Sn atom, as our fit to measured intermetallics also finds, with a wide scatter. That changes its energy above the hull only where elemental Sn is a competing phase."], "structure": {"origin_choice": 2, "cell": {"a": 4.417, "c": 8.152}, "sites": [["Y", "2c", 0.25, 0.25, 0.3453], ["Sc", "2a", 0.75, 0.25, 0], ["Sn", "2c", 0.25, 0.25, 0.7381]], "relaxed_in": "r²SCAN", "before_relaxation": {"source": "a calculated one from the Open Quantum Materials Database", "space_group": "P4/nmm", "origin_choice": 2, "cell": {"a": 4.41, "c": 8.152}, "sites": [["Y", "2c", 0.25, 0.25, 0.3457], ["Sc", "2a", 0.75, 0.25, 0], ["Sn", "2c", 0.25, 0.25, 0.7375]]}}, "values": {"formation_energy_eV_per_atom": -0.75, "energy_above_hull_meV_per_atom": 12, "cohesive_energy_eV_per_atom": 4.55, "band_gap_eV": 0.0, "states_at_fermi_level_per_eV_per_atom": 0.66, "unenhanced_sommerfeld_coefficient_mJ_per_K2_per_mol_of_atoms": 1.57, "density_g_per_cm3": 5.27, "volume_Å3_per_atom": 26.5, "magnetic_order": "none", "formation_energy_with_spin_orbit_eV_per_atom": -0.752, "band_gap_with_spin_orbit_eV": 0.0, "states_at_fermi_level_with_spin_orbit_per_eV_per_atom": 0.67, "dimensions_of_bonding": 3, "is_polar": false, "nearest_neighbours_Å": {"Sc–Sn": 3.07, "Y–Sn": 3.2}, "neighbours": {"Y": "5 Sn at 3.20 Å, 4 Sc at 3.58 Å and 4 Y at 4.01 Å", "Sc": "4 Sn at 3.07 Å, 4 Sc at 3.12 Å and 4 Y at 3.58 Å", "Sn": "4 Sc at 3.07 Å and 5 Y at 3.20 Å"}, "lowest_mixture_of_other_formulas": [{"formula": "Y3Sc2Sn3", "space_group": "P6_3/mcm", "share_of_atoms": 0.889, "formation_energy_eV_per_atom": -0.837, "structure_is_by_analogy": true}, {"formula": "Sc", "share_of_atoms": 0.111}], "energy_above_that_mixture_meV_per_atom": -6}, "notes_on_the_results": {"notes": ["The formation energy is relative to hcp Y (ferromagnetic in r²SCAN, unlike the real metal; the moments lower that metal by about 40 meV per Y atom), hcp Sc (ferromagnetic in r²SCAN, unlike the real metal; the moments lower that metal by about 40 meV per Sc atom) and grey Sn.", "The crystal lies 12 meV per atom above another structure of this formula, one built by analogy with a form of AcScSn, in space group I4/mmm. That structure has a formation energy of −0.762 eV per atom and 26.6 Å³ per atom, and is listed with 6 atoms in its primitive cell. On its own mesh of k-points, that structure's gap is zero in r²SCAN.", "The relaxed crystal is itself among the listed phases, one from OQMD.", "No lower state came from starting with parallel or opposed spins."]}, "run_times": {"relaxation_and_ground_state": ["The learned potential PET-MAD, first guess at the structure, which DFT may not use (6 atoms): 10 s on 4 vCPUs (Intel Xeon).", "r²SCAN single point, 11 runs: from 7 s (6 atoms, 294 k-points, light settings) to 28 s (12 atoms, 196 k-points, spin-polarised, light settings) on 4 vCPUs (AMD EPYC), summing to 2.5 min.", "r²SCAN single point, 2 runs (12 atoms, spin-polarised, light settings): 10 s (147 k-points) and 19 s (150 k-points) on 16 vCPUs (AMD EPYC).", "r²SCAN relaxation (6 atoms, 216 k-points, 5 steps): 12 s on 4 vCPUs (AMD EPYC).", "r²SCAN single point with band energies (6 atoms, 294 k-points, bands at 148 k-points): 14 s on 4 vCPUs (AMD EPYC).", "r²SCAN single point with density of states (6 atoms, 128 k-points, 1,024-point k-mesh for the density of states): 15 s on 4 vCPUs (AMD EPYC).", "r²SCAN+SOC single point with density of states (6 atoms, 128 k-points, 1,024-point k-mesh for the density of states): 14 s on 16 vCPUs (AMD EPYC).", "Together these used 25 vCPU-minutes."]}}